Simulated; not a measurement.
{"formula": "AmICl", "space_group": "Pnma", "property": "magnetic ground state among collinear orders", "method": {"name": "r²SCAN+rVV10", "program": "dft", "known_error": "On compounds of Ce, Yb and the actinides in our tests, it told rightly whether a magnet has a net moment or is an antiferromagnet in 29 of 41, and gave moments to 30 of 43 that have no magnetic order."}, "notes": ["The moments are spins alone, and a site's is that within a sphere whose radius is about 0.4 of its atom's shortest bond.", "The values with spin–orbit coupling rest on a further run, with no atom moved and the spins started along c. All the others leave it out.", "Nearly all the compounds of Am from which the hull is built are copies of like elements' compounds, so a missing competing phase is likelier than usual.", "In our tests against measurement, r²SCAN bound trivalent americium too weakly, by about 0.8 eV for each Am atom, and tetravalent by 0.4. So it can make americium divalent where it really isn't.", "r²SCAN puts the filled 5f levels of americium too high and the empty ones too low, so the real gap may be much wider than r²SCAN's, as it was by 1.5 to 2 eV in our tests of three dioxides.", "The ground state's two gaps alone don't show whether spin–orbit coupling has inverted the bands.", "With spin–orbit coupling a gap in r²SCAN+rVV10 is usually too narrow, unless the bands are inverted, so it needn't be nearer the real one than the gap without."], "caution": "Some of these results are doubtful; see the notes after them.", "values": {"magnetic_order": "ferromagnetic", "kind_of_order_is_decided_in_this_method": true, "net_moment_μB_per_formula_unit": 7.0, "magnetisation_T": 0.93, "site_moments_μB": {"Am": 6.61}, "with_spin_orbit": {"sizes_of_spin_moments_μB": {"Am": 6.45}, "net_spin_moment_μB_per_formula_unit": 6.87}, "without_it_on_the_same_k_points": {"sizes_of_spin_moments_μB": {"Am": 6.61}, "net_spin_moment_μB_per_formula_unit": 7.0}, "list_of_orders": [{"order": "parallel spins", "energy_meV_per_magnetic_atom": 0}, {"order": "spins opposed in none of the Am–Am pairs at 4.63 Å, 1/4 at 4.67 Å, 1/4 at 4.83 Å and 1/4 at 6.57 Å", "energy_meV_per_magnetic_atom": 3.6}, {"order": "spins opposed in all of the Am–Am pairs at 4.63 Å, all at 4.67 Å, half at 4.83 Å and none at 6.57 Å", "energy_meV_per_magnetic_atom": 3.8}, {"order": "spins opposed in none of the Am–Am pairs at 4.63 Å, half at 4.67 Å, all at 4.83 Å and half at 6.57 Å", "energy_meV_per_magnetic_atom": 4.2}, {"order": "spins opposed in none of the Am–Am pairs at 4.63 Å, all at 4.67 Å, all at 4.83 Å and all at 6.57 Å", "energy_meV_per_magnetic_atom": 4.7}]}, "structure": {"cell": {"a": 8.086, "b": 4.625, "c": 9.335}, "sites": [["Am", "4c", 0.2189, 0.25, 0.125], ["I", "4c", 0.4729, 0.25, 0.8319], ["Cl", "4c", 0.3571, 0.25, 0.436]], "relaxed_in": "r²SCAN+rVV10", "starting_structure": "a guess, made by putting other elements into another crystal's structure, with its cell estimated from like compounds, by learned potentials and a fit to DFT's volumes"}, "ground_state": {"method": "r²SCAN+rVV10", "program": "dft", "energy_above_hull_meV_per_atom": 0}, "notes_on_the_results": {"notes": ["By their coarse meshes of k-points, the list's energies can be several meV off.", "The pairs that I bridges at over 140° are Am–I–Am at 6.57 Å (149°).", "This is the lowest state found from 11 collinear starts. The list's distances and energies, per Am, are from rougher runs with fewer k-points, on the structure relaxed from parallel spins. With the full k-points, and relaxed only where that promised a gain, the best other state of short period (spins opposed in all of the pairs at 4.63 Å, all at 4.67 Å, half at 4.83 Å and none at 6.57 Å) lies 3.8 meV per Am higher. An order that turns over less often, as with two layers up and two down, or unevenly, as with one spin in four, lies closer to parallel spins, at +3.6 meV per Am with the full k-points, but isn't counted as the best other state. The list leaves out further states, from +4.4 up."]}}